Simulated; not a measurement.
{"step": "the O vacancy + H₂ → 2 H on its cations", "site": "a vacancy of O", "place": "1.3 Å into the amorphous Al₂O₃ from interface 1, amorphous In₃GaZn₂O₈ under amorphous Al₂O₃", "stack": "amorphous Al₂O₃ on amorphous In₃GaZn₂O₈", "series": ["the reactions of one O vacancy (at O101, a vacancy of O) in a stack of amorphous Al₂O₃ on amorphous In₃GaZn₂O₈, by the reagent", "the step the O vacancy + H₂ → 2 H on its cations, at the O vacancy of amorphous Al₂O₃ in a stack of amorphous Al₂O₃ on amorphous In₃GaZn₂O₈, by its depth at interface 1, amorphous In₃GaZn₂O₈ under amorphous Al₂O₃", "the O vacancy + H₂ → 2 H on its cations, at the vacancy that O101 leaves in a stack of amorphous Al₂O₃ on amorphous InGa₃Zn₂O₈, and in stacks made from the same glass, by the channel's share of In among In and Ga"], "model": "The clean cell has 270 atoms and is 11.0 × 11.0 Å in the plane. It repeats 15 Å of amorphous In₃GaZn₂O₈ and 12 Å of amorphous Al₂O₃, with no vacuum. The periodic stack has 15 Å of amorphous In₃GaZn₂O₈ and 12 Å of amorphous Al₂O₃, with two abrupt interfaces and no hydrogen. Both glasses were melted and quenched together, with walls to keep their cations from mixing, on the learned potential NEP89, and then annealed on the learned potential PET-MAD, while a restraint kept the layers from polarising along the normal. This one was chosen from 8 that r²SCAN relaxed, by their energies, gaps, built-in fields and odd coordinations. It was quenched as InGaZnO₄, and In then replaced half of the Ga, evenly in depth and on the sites with more neighbours. r²SCAN aged it by keeping whichever of 882 local disturbances lowered it, and relaxed its atoms and its period at a fixed area. The glass rearranged on that replacement, with atoms moving by up to 2.1 Å, so a site may have other neighbours than in the InGaZnO₄ stack. It is one model of many possible local structures.", "method": "Plane-wave PAW DFT in our DFT code, with waves that fade out about a cutoff of 510 eV and end at 561, the one k-point (¼, ¼, ¼) and 0.01 eV of Gaussian smearing. A model of springs sketched routes for this step, with its possible partners and the sides from which they meet. A learned potential followed those, and proposed 2 routes. The meta-GGA r²SCAN took a single point at each one's top, and relaxed the ends of each, with all atoms free in a fixed lattice. It ran a climbing-image nudged elastic band of five inner images on 1 of them. The screened hybrid HSE06 then relaxed that route's ends and band again. The values in the double range-separated hybrid HISS are single points on HSE06's structures. The values in r²SCAN+rVV10 and the GGA RPBE are single points on r²SCAN's structures. The periodic images of each stage's fitted dipole are removed by this study's own model of layered dielectrics. Every functional's start, top and end were solved with a search for lower electronic states. This is one step at one site of one model, and another mechanism can be lower. The energies have no vibrations, tunnelling or temperature.", "known_errors": "Against 10 measured activation energies of H₂'s reaction with dangling bonds and of the H's loss, with zero-point terms, HSE06 was 0.35 eV off on average (16% of their size). That missed our marks, but beat predicting no change between like cases. The others' mean misses were: HISS 0.36 eV (17%), r²SCAN 0.39 eV (18%). At the Si and Ge of a channel, its barriers counted from H₂ in the gas were on average 0.33 eV too low (21%), and its energies to free an H atom 0.48 eV too high (18%). Some of the measured barriers count from H₂ dissolved in the oxide, which could move that first error by 0.1 eV (6%) either way. Those are all in Si, SiGe, SiC or SiO₂, and no other material's, passivant's or step's energy was checked. In 162 cases drawn at random, a wider search from another seed found a top over 0.1 eV lower in r²SCAN for 11, by up to 1.05 eV (65% of its barrier). In 124 cases, VASP's r²SCAN barrier on the same structures differed by 0.01 eV on average (0.9%). A site alone was relaxed once from the clean stack's structure, with no search for lower forms. ", "notes": ["The two paths differ in whether Ga11–Al164 changes, so some of the functionals' spread may come from that."], "conventions": "The reaction energy is the end's less the start's. Each is this route's own local minimum, with the reactants or the products side by side, and their lowest form can lie well under it. Atoms keep their numbers in the clean stack, but for added ones and the site's own H, which follow those, and z runs across the layers. Each near atom is given in one periodic image, so a bond may cross the cell's edge. An IAO charge is an atom's charge in our DFT code's intrinsic atomic orbitals.", "bonds_in_HSE06": {"broken": ["Ga11–Al178", "Zn47–O240", "O134–Al171", "H271–H272"], "formed": ["Ga11–H272", "O134–Al179", "Al164–H271", "Al178–H271"]}, "barrier_eV": {"HSE06": 1.04, "HISS": 1.01}, "reverse_barrier_eV": {"HSE06": 1.75, "HISS": 1.92}, "reaction_energy_eV": {"HSE06": -0.71, "HISS": -0.9}, "agreement_of_the_functionals": {"spread_of_the_barrier": "0.24 eV, or 23% of HSE06's barrier", "all_give_the_reaction_energy_one_sign": true}, "paths": {"HSE06": {"distance_along_it_angstrom": [0.0, 1.16, 2.77, 4.66, 6.44, 7.67, 8.97], "uncorrected_energy_eV": [0.0, 0.01, 0.14, 0.46, 1.04, -0.25, -0.71], "lengths_angstrom": {"Ga11–Al178": [2.63, 2.65, 2.72, 2.8, 3.34, 3.45, 3.39], "Ga11–H272": [2.5, 2.54, 2.61, 2.67, 2.01, 1.58, 1.59], "Zn47–O240": [2.22, 2.24, 2.36, 2.55, 2.88, 2.9, 2.71], "O134–Al171": [2.1, 2.16, 2.54, 2.63, 2.69, 2.71, 2.63], "O134–Al179": [2.49, 2.42, 2.11, 2.07, 2.06, 2.01, 2.04], "Al164–H271": [2.86, 3.54, 3.49, 3.35, 2.55, 2.16, 1.78], "Al178–H271": [3.54, 3.73, 2.76, 2.18, 1.68, 1.58, 1.63], "H271–H272": [0.75, 0.75, 0.75, 0.76, 0.95, 1.84, 2.1]}}}, "rates": {"about": "Estimates as (kT/h) exp(−barrier/kT), with any zero-point term above, and with no entropy or tunnelling. They are for atoms that already lie as at that end, so the supply of a reactant isn't in them. A barrier under 0.15 eV has none, nor has a path with no top between its ends, or an end that is held or that lies over a dip. The isotope ratio is from the harmonic partition functions of the modes above. An error of 0.1 eV is a factor of 18 at 125 °C, and of 6 at 400 °C.", "forward at 125 °C": {"log10_per_second": {"HSE06": 0.1, "HISS": 0.5}, "spread_in_decades": 3.0, "rate_over_that_with_D_for_every_moving_H": 2.2}, "forward at 400 °C": {"log10_per_second": {"HSE06": 5.6, "HISS": 5.8}, "spread_in_decades": 1.8, "rate_over_that_with_D_for_every_moving_H": 2.1}, "reverse at 125 °C": {"log10_per_second": {"HSE06": -8.8, "HISS": -11.0}, "spread_in_decades": 4.2, "rate_over_that_with_D_for_every_moving_H": 1.6}, "reverse at 400 °C": {"log10_per_second": {"HSE06": 0.3, "HISS": -1.0}, "spread_in_decades": 2.5, "rate_over_that_with_D_for_every_moving_H": 1.5}}, "electrons_in_HSE06": {"gap of amorphous In₃GaZn₂O₈, eV": 2.26, "start": {"iao_charges": {"H271": 0.01, "H272": 0.04, "Al178": 1.11, "Al164": 1.15, "Ga11": 0.7}, "localised orbitals over the valence edge of amorphous In₃GaZn₂O₈": [{"eV": 0.92, "spin": "both", "filling": 1.0, "largest_shares": {"Ga11": 0.21, "Al178": 0.15, "Al164": 0.14, "O216": 0.09}}]}, "top": {"iao_charges": {"H271": -0.12, "H272": 0.04, "Al178": 1.26, "Al164": 1.17, "Ga11": 0.66}, "localised orbitals over the valence edge of amorphous In₃GaZn₂O₈": [{"eV": 1.56, "spin": "both", "filling": 1.0, "largest_shares": {"Ga11": 0.19, "H271": 0.18, "H272": 0.17, "Al164": 0.09}}]}, "end": {"iao_charges": {"H271": -0.28, "H272": -0.19, "Al178": 1.23, "Al164": 1.29, "Ga11": 0.9}, "localised orbitals over the valence edge of amorphous In₃GaZn₂O₈": [{"eV": 0.08, "spin": "both", "filling": 1.0, "largest_shares": {"O216": 0.19, "H272": 0.14, "O112": 0.12, "H271": 0.08}}]}}, "ends_in_HSE06": {"start": [{"atom": "H271", "bonds_angstrom": {"H272": 0.746}}, {"atom": "H272", "bonds_angstrom": {"H271": 0.746}}, {"atom": "Al178", "bonds_angstrom": {"O264": 1.731, "O262": 1.759, "O122": 1.776, "Ga11": 2.631}, "bond_angles_degrees": [67.2, 100.5, 103.7, 110.1, 110.2, 148.6]}, {"atom": "Al164", "bonds_angstrom": {"O137": 1.742, "O215": 1.773, "O240": 1.789}, "bond_angles_degrees": [108.2, 110.3, 111.4]}, {"atom": "Ga11", "bonds_angstrom": {"O193": 1.877, "O106": 1.918, "O216": 1.918, "Al178": 2.631}, "bond_angles_degrees": [82.4, 92.2, 104.5, 108.9, 114.5, 140.2]}], "end": [{"atom": "H271", "bonds_angstrom": {"Al178": 1.626, "Al164": 1.784}, "bond_angles_degrees": [168.1]}, {"atom": "H272", "bonds_angstrom": {"Ga11": 1.589}}, {"atom": "Al178", "bonds_angstrom": {"H271": 1.626, "O264": 1.727, "O262": 1.754, "O122": 1.772}, "bond_angles_degrees": [101.8, 105.5, 110.1, 111.0, 113.7, 114.5]}, {"atom": "Al164", "bonds_angstrom": {"O137": 1.746, "O240": 1.769, "H271": 1.784, "O215": 1.788}, "bond_angles_degrees": [84.5, 98.6, 106.3, 112.3, 113.3, 138.5]}, {"atom": "Ga11", "bonds_angstrom": {"H272": 1.589, "O193": 1.822, "O216": 1.873, "O106": 1.889}, "bond_angles_degrees": [85.1, 100.2, 107.4, 115.6, 122.1, 124.9]}]}, "near_atoms_in_HSE06_angstrom": {"start": {"H272": [-1.49, 0.15, -1.86], "H271": [-1.58, 0.2, -1.12], "Ga11": [0.91, 0.65, -1.38], "Al178": [1.27, -1.19, 0.46], "Al164": [-0.32, 1.61, 1.02], "O264": [1.4, -1.82, -1.15], "O137": [-0.65, 0.7, 2.47], "O61": [-2.82, -0.15, 0.94], "O122": [2.95, -0.86, 0.92], "O240": [-1.87, 2.25, 0.4], "O262": [0.57, -2.41, 1.52], "O193": [0.5, -0.02, -3.09], "O106": [2.75, 1.16, -1.34], "O215": [0.83, 2.92, 1.36], "Zn44": [0.61, -1.91, -3.09], "Al184": [-2.35, -0.14, 2.78], "O216": [0.65, 2.54, -1.54], "Al168": [-3.13, -1.76, 0.34], "O199": [1.58, -0.62, 3.26], "Al183": [3.03, 0.01, 2.45], "Al172": [-3.67, 1.36, 0.66], "O83": [-3.65, -1.36, -1.35], "O205": [3.14, 1.66, 1.9], "Zn47": [-1.16, 3.17, -1.5], "Al179": [2.41, 2.9, -1.58], "O204": [-3.95, 1.59, -1.12], "O226": [-0.88, 4.5, 0.03], "O253": [-2.88, 0.09, -3.61], "In14": [2.19, -3.75, -1.28], "Ga8": [-4.1, 0.17, -2.28], "Al157": [1.6, -4.0, 1.61], "O246": [-2.08, 2.88, -3.05], "Al153": [-2.53, 3.93, 0.82], "O115": [3.14, -3.8, 0.74], "Ga18": [-2.02, 1.57, -4.34], "Al171": [4.88, 2.38, 1.38], "O134": [4.67, 3.16, -0.56]}, "top, those over 0.1 Å from the start": {"H272": [0.0, 0.0, 0.0], "H271": [-0.23, -0.74, 0.54], "Ga11": [0.7, 1.11, -1.52], "Al178": [1.29, -1.47, 0.5], "Al164": [-0.45, 1.77, 0.97], "O122": [2.84, -0.78, 0.9], "O240": [-2.05, 2.27, 0.49], "O262": [0.61, -2.59, 1.64], "O193": [0.44, 0.1, -3.11], "O106": [2.62, 1.29, -1.33], "Zn44": [0.61, -1.78, -2.98], "O216": [0.78, 2.99, -1.83], "O205": [3.11, 1.64, 2.02], "Zn47": [-1.02, 3.74, -1.77], "Al179": [2.62, 3.05, -1.68], "In14": [2.16, -3.84, -1.31], "Al157": [1.65, -4.09, 1.67], "O115": [3.11, -3.69, 0.75], "Al171": [4.86, 2.3, 1.56], "O134": [4.53, 3.26, -0.93]}, "end, those over 0.1 Å from the start": {"H272": [-0.44, 0.85, -0.86], "H271": [0.64, 0.2, 0.81], "Ga11": [0.79, 1.05, -1.85], "Al178": [1.32, -1.25, 0.57], "Al164": [-0.43, 1.6, 1.12], "O264": [1.33, -1.75, -1.08], "O137": [-0.77, 0.8, 2.63], "O122": [3.02, -0.92, 0.98], "O240": [-1.97, 2.24, 0.54], "O193": [0.5, 0.01, -3.31], "O106": [2.59, 1.22, -1.31], "O215": [0.83, 2.87, 1.26], "Zn44": [0.54, -1.84, -2.96], "O216": [0.82, 2.92, -1.96], "Zn47": [-1.0, 3.48, -1.67], "Al179": [2.65, 3.01, -1.66], "Al171": [4.86, 2.3, 1.54], "O134": [4.52, 3.23, -0.89]}}, "run_times": ["r²SCAN relaxation in our DFT code (270 atoms): 64 s on 16 vCPUs (AMD EPYC).", "r²SCAN single point with a search for lower states in our DFT code, 5 runs (269 to 271 atoms): 129 to 261 s each on 16 vCPUs (AMD EPYC).", "sketches of the reaction's routes from a model of springs: 5 s on 2 vCPUs (AMD EPYC).", "searches for saddles and their ends with a learned potential, and not DFT (271 atoms): 80 s on one shared H100.", "r²SCAN single point in our DFT code, 2 runs (271 atoms): 65 to 77 s each on 16 vCPUs (AMD EPYC).", "r²SCAN relaxation of a reaction's end in our DFT code, 5 runs (269 to 271 atoms): 129 to 176 s each on 16 vCPUs (AMD EPYC).", "r²SCAN elastic band in our DFT code (271 atoms): 1,762 s on 16 vCPUs (AMD EPYC).", "HSE06 relaxation in our DFT code (270 atoms): 32 s on one H200.", "HSE06 single point with a search for lower states in our DFT code (270 atoms): 598 s on 32 vCPUs (AMD EPYC).", "HSE06 relaxation of a reaction's end in our DFT code, 3 runs (269 to 271 atoms): 15 to 20 s each on one H200.", "HSE06 elastic band in our DFT code (271 atoms): 155 s on one H200.", "HSE06 single point with a search for lower states in our DFT code, 4 runs (269 to 271 atoms): 36 to 39 s each on one H200.", "HISS single point with a search for lower states in our DFT code, 4 runs (269 to 271 atoms): 51 to 57 s each on one H200.", "HISS single point with a search for lower states in our DFT code (270 atoms): 909 s on 32 vCPUs (Intel Xeon).", "RPBE single point with a search for lower states in our DFT code, 5 runs (269 to 271 atoms): 135 to 166 s each on 16 vCPUs (AMD EPYC).", "r²SCAN+rVV10 single point with a search for lower states in our DFT code, 5 runs (269 to 271 atoms): 121 to 198 s each on 16 vCPUs (AMD EPYC).", "r²SCAN displacements of hydrogen in our DFT code, 3 runs (271 atoms): 363 to 575 s each on 16 vCPUs (AMD EPYC, Intel Xeon)."]}